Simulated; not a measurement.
{"formula": "Mn2IrTe6", "space_group": "P-31m", "property": "altermagnetism and spin splitting", "method": {"name": "r²SCAN+rVV10", "program": "dft", "known_error": "Its classing of a given order agreed with a second analysis for all 137 antiferromagnets in our tests, so it is as sure as the calculated order and structure."}, "notes": ["These values belong to the calculated collinear order, which may well not be the real one, and another order would have others.", "The values leave out spin–orbit coupling.", "The remaining notes are on the crystal's structure and ground state.", "r²SCAN+rVV10 can give a metal moments that are too large, or that the real one lacks, and can choose the wrong order."], "structure": {"cell": {"a": 6.862, "c": 5.694}, "sites": [["Mn", "2c", "1/3", "2/3", 0], ["Ir", "1a", 0, 0, 0], ["Te", "6k", 0.3282, 0, 0.2504]], "relaxed_in": "r²SCAN+rVV10", "starting_structure": "a calculated one from the Alexandria database"}, "values": {"is_altermagnet": false, "largest_spin_moment_within_a_sphere_μB": 3.64}, "ground_state": {"method": "r²SCAN+rVV10", "program": "dft", "energy_above_hull_meV_per_atom": 34, "magnetic_order": "antiferromagnetic"}, "notes_on_the_results": {"notes": ["In the calculated order, spins are parallel out to 3.96 Å, and opposed in all of the Mn–Mn pairs at 5.69 Å and in none at 6.86 Å. The real crystal's pattern can be another.", "It isn't an altermagnet, since a translation takes one spin's atoms to the other's, which makes the two spins' bands the same at every k-point. None of the orders that were searched is one."]}}